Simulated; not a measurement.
{"formula": "K2WO2F4", "space_group": "C2/m", "property": "spin–orbit splittings at the band edges", "method": {"name": "r²SCAN with spin–orbit coupling", "program": "dft", "known_error": "In our tests on 11 semiconductors with no atom heavier than tellurium, r²SCAN's split-off energies were typically 5% under the measured ones (in Carrier and Wei, arXiv:cond-mat/0403409), while its gaps are usually too narrow, and its spin splittings have had only one test against measurement (Sakano et al., arXiv:1205.3005)."}, "notes": ["The bands, and so the gap, were made self-consistent with spin–orbit coupling, with no atom moved.", "The crystal has an inversion, which with time reversal keeps every level twofold, so no band's spins are split.", "Coordinates of k are in the reciprocal axes of the conventional cell.", "The remaining notes are on the crystal's structure and ground state.", "The gap in r²SCAN is typically 20 to 30% too narrow, by our tests."], "values": {"r²SCAN_gap_without_the_coupling_eV": 2.87, "r²SCAN_gap_with_the_coupling_eV": 2.86, "valence_top_at": "near k = (0.06, 0.03, 0.5)", "conduction_bottom_at": "Γ", "valence_spin_splitting_meV": 0, "valence_spin_splitting_coefficient_α_eV_Å": 0, "conduction_spin_splitting_meV": 0, "conduction_spin_splitting_coefficient_α_eV_Å": 0}, "structure": {"cell": {"a": 10.247, "b": 5.672, "c": 4.674, "beta": 91.28}, "sites": [["K", "4i", 0.3224, 0, 0.6904], ["W", "2a", 0, 0, 0], ["O", "4i", 0.1515, 0, 0.2072], ["F", "8j", 0.07, 0.2439, 0.7629]], "relaxed_in": "r²SCAN", "starting_structure": "a calculated one, made by putting other elements into a structure from the Materials Project or the Crystallography Open Database and relaxing it with the learned potential PET-OMat"}, "ground_state": {"method": "r²SCAN", "program": "dft", "energy_above_hull_meV_per_atom": 119, "magnetic_order": "none"}, "notes_on_the_results": {"notes": ["Without the coupling, neither edge is a threefold level that lies clear of the other bands, so no split-off energy is given.", "The remaining notes are on the crystal's structure and ground state.", "The crystal lies 119 meV per atom above another structure of this formula, one built by analogy with a form of Na₂WO₂F₄, in space group Pbcn."]}, "run_times": {"this_property": ["r²SCAN+SOC single point with band energies (9 atoms, 72 k-points, with a search for the band edges over many further k-points): 9 s on 16 vCPUs (Intel Xeon)."]}}